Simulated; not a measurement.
{"formula": "ZrPd", "space_group": "Cmcm", "property": "relaxed structure and ground state", "method": {"name": "BEEF-vdW", "program": "VASP 6.6.1", "in_general": "The crystal is relaxed with density functional theory in VASP, a plane-wave PAW code, using BEEF-vdW, a nonlocal van der Waals functional that was trained on molecules, solids and surfaces, with spin. DFT starts from a learned potential's guess (PET-MAD or PET-OMat) where that lies near the starting structure, and from the starting structure too where the guess goes far. A few collinear magnetic orders are tried wherever a moment survives, and the relaxation keeps the starting symmetry unless such an order lowers it. All this is at 0 K, for perfectly ordered crystals, without zero-point energy, spin–orbit coupling or a Hubbard U. VASP gives the energies, forces and stresses, and our own optimiser moves the atoms and the cell, with the stress corrected for the finite cutoff."}, "values": {"volume_Å3_per_atom": 19.36, "density_g_per_cm3": 8.48, "formation_energy_eV_per_atom": -0.603, "band_gap_eV": 0.0, "magnetic_order": "none"}, "structure": {"cell": {"a": 3.27, "b": 10.483, "c": 4.517}, "sites": [["Zr", "4c", 0, 0.1452, 0.25], ["Pd", "4c", 0, 0.4129, 0.25]], "relaxed_in": "BEEF-vdW", "starting_structure": "a calculated one from the Materials Project", "before_relaxation": {"space_group": "Cmcm", "cell": {"a": 3.377, "b": 10.417, "c": 4.333}, "sites": [["Zr", "4c", 0, 0.1408, 0.25], ["Pd", "4c", 0, 0.4108, 0.25]]}}, "notes_on_the_results": {"notes": ["Relaxed ZrPd: space group Cmcm, 4 atoms in the primitive cell, 19.36 Å³ per atom, 8.48 g/cm³", "Neighbours: Zr has 7 Pd (1 at 2.81, 4 at 2.85 and 2 at 2.93 Å) and 6 Zr (2 at 3.27 and 4 at 3.55 Å). Pd has 7 Zr (1 at 2.81, 4 at 2.85 and 2 at 2.93 Å) and 4 Pd (2 at 2.90 and 2 at 3.27 Å).", "Formation energy: −0.603 eV per atom, from hcp Zr (space group P6_3/mmc) and fcc Pd (space group Fm-3m, ferromagnetic in BEEF-vdW, unlike the real metal).", "Magnetism: no moments. No lower state came from starting with parallel spins.", "Band gap (BEEF-vdW): none, so it is a metal. The density of states at the Fermi level, averaged over about 0.1 eV, is 0.77 per eV per atom."]}, "run_times": {"this_calculation": ["VASP, BEEF-vdW single point, 3 runs (4 atoms, light settings): from 33 s (320 k-points) to 50 s (320 k-points, spin-polarised) on 16 vCPUs, summing to 2.1 min.", "The learned potential PET-OMat, finite-difference Hessian to precondition DFT's relaxation, 2 runs (4 atoms): 8 s each on 4 vCPUs (Intel Xeon).", "VASP, BEEF-vdW relaxation, 2 runs (4 atoms): 3.4 min (240 k-points, 5 steps) and 8.6 min (1,440 k-points, 4 steps) on 16 vCPUs.", "VASP, BEEF-vdW single point with band energies (4 atoms, 576 k-points, bands at 256 k-points): 1.9 min on 16 vCPUs (Intel Xeon).", "Together these used 4.3 vCPU-hours."]}}